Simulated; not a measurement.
{"formula": "CeGd3S6", "space_group": "P2_1/m", "property": "altermagnetism and spin splitting", "method": {"name": "r²SCAN", "program": "dft", "known_error": "Its classing of a given order agreed with a second analysis for all 137 antiferromagnets in our tests, so it is as sure as the calculated order and structure."}, "notes": ["These values belong to the calculated collinear order, which may well not be the real one, and another order would have others.", "The remaining notes are on the crystal's structure and ground state.", "r²SCAN leaves the 4f electron of trivalent Ce at the Fermi level, which can make an insulator a metal. A partly filled 4f shell has several states in r²SCAN, and a calculation can end in one that is up to 0.1 eV per atom above the lowest.", "Beside the open 4f shell of trivalent Ce, Eu or Yb, the gap in r²SCAN usually opens at the 4f levels, and was 4 to 8 times too narrow in our tests on five oxides.", "r²SCAN can choose the wrong magnetic order, or give one to a crystal that really has none."], "caution": "The crystal's structure or ground state is in some doubt; see the notes after the results.", "values": {"is_altermagnet": false, "largest_spin_moment_within_a_sphere_μB": 6.97}, "structure": {"cell": {"a": 11.163, "b": 4.044, "c": 11.449, "beta": 108.5}, "sites": [["Ce", "2e", 0.0481, 0.25, 0.1923], ["Gd", "2e", 0.1612, 0.25, 0.5857], ["Gd", "2e", 0.4391, 0.25, 0.3321], ["Gd", "2e", 0.6803, 0.25, 0.0028], ["S", "2e", 0.116, 0.25, 0.962], ["S", "2e", 0.3966, 0.25, 0.56], ["S", "2e", 0.4773, 0.25, 0.1109], ["S", "2e", 0.7369, 0.25, 0.7735], ["S", "2e", 0.8064, 0.25, 0.2516], ["S", "2e", 0.9178, 0.25, 0.5951]], "relaxed_in": "r²SCAN", "starting_structure": "a guess, made by putting other elements into another crystal's structure, and relaxing or resizing it with learned potentials"}, "ground_state": {"method": "r²SCAN", "program": "dft", "energy_above_hull_meV_per_atom": 0, "magnetic_order": "antiferromagnetic", "kind_of_order_is_decided_in_this_method": false}, "notes_on_the_results": {"notes": ["In the calculated order, spins are parallel out to 3.99 Å, and opposed in all of the Ce–Ce pairs at 4.04 Å and in all of the Gd2–Gd2 pairs at 4.04 Å. An element's sites are numbered as they come in the structure. The real crystal's pattern can be another.", "It isn't an altermagnet, since a translation takes one spin's atoms to the other's, which makes the two spins' bands the same at every k-point. None of the orders that were searched is one.", "The remaining notes are on the crystal's structure and ground state.", "The magnetic order is undecided, since the lowest states are too close to rank with confidence."]}}